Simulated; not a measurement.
{"material": "amorphous Y₀.₉Al₀.₁O₁.₂₉N₀.₁₄ on 4H-SiC", "family": "amorphous insulators on GaN and silicon carbide", "design": {"channel": "4H-SiC", "host": "Y", "guest": "Al", "share": 0.1, "nitrogen": 0.1}, "what": "one periodic stack of amorphous Y₀.₉Al₀.₁O₁.₂₉N₀.₁₄ and 4H-SiC(0001), with two interfaces", "formula": "Al4Y35C120H24N7O60Si120", "method": "Quenched from the melt with the learned potential PET-MAD, and partly relaxed in r²SCAN with the channel's inner planes held. The barriers use this stack's line-up, HSE06 edges for the channel, and dielectric-dependent PBE0 edges for the vibrating glass. The channel is two mirrored halves, whose backs are capped with hydrogen and face each other across a gap.", "check_against_measurements": {"summary": "Barriers for holes were compared with 18 photoemission values from three groups, mostly of simple oxides on GaN. A change of insulator within one group's values was 0.63 eV off, against 1.03 eV for predicting no change, but among the metal oxides alone it was hardly better than predicting no change. Barriers for electrons failed the same check (1.6 eV off, no better than no change), and oxynitrides, the interface's own dipole and the other properties are unchecked.", "properties": {"barrier for holes": {"bar": "missed, with an error in a change of 0.63 eV, where 0.5 was allowed and predicting no change gives 1.03", "least_change_taken_as_resolved": "0.65 eV"}}, "failed": {"barrier for electrons": "an error in a change of 1.63 eV, against a bar of 0.50 and 1.60 for predicting no change"}}, "known_limit": "Against 12 measured cases on GaN and SiC, ten of this method's conduction edges were within about 0.8 eV, as often high as low. MgO's was about 3 eV too low, and that of an oxide of Al and Ti 1.5 eV too high. So a change in the barrier for electrons between insulators was no better than predicting none.", "caveats": ["By our own rule, a cell is partly crystallised if its cations' strongest Bragg peak is over half a perfect crystal's. Glassy ones have 0.15 to 0.4 of it, and some lie between.", "The hybrid's gaps of these glasses can miss those of real films by about 2 eV either way. Silica's is 9.9 eV against a measured 8.9 (Afanas'ev and Stesmans, 2000), and MgO's barriers on GaN are 2.3 eV for holes and 0.1 for electrons, against a measured 1.2 and 2.8 (Supardan and colleagues, 2019)."], "quench_ps": 13.8, "partly_crystallised": false, "strongest_bragg_peak_of_the_cations": 0.236, "barriers_ev": {"electrons": -0.158, "holes": 1.392}, "r2scan_gap_at_one_k_point_ev": 0.921, "largest_force_left_ev_angstrom": 0.403, "structure_from_learned_potential": {"lattice_angstrom": [[9.228, 5.328, 0.0], [-9.228, 5.328, 0.0], [0.0, 0.0, 46.066]], "sites_fractional": [["Si", 0.004, 0.5047, 0.5953], ["Si", 0.1624, 0.8346, 0.5931], ["Si", 0.9998, 0.001, 0.5976], ["Si", 0.1658, 0.3337, 0.5965], ["Si", 0.3333, 0.6682, 0.5944], ["Si", 0.3291, 0.1649, 0.5948], ["Si", 0.508, 0.5066, 0.5975], ["Si", 0.6663, 0.8396, 0.596], ["Si", 0.4932, 0.9994, 0.5946], ["Si", 0.6697, 0.3357, 0.5879], ["Si", 0.8345, 0.6729, 0.5967], ["Si", 0.8396, 0.1725, 0.5957], ["C", 0.1675, 0.6682, 0.5804], ["C", 0.332, 0.0025, 0.5802], ["C", 0.1651, 0.1679, 0.5819], ["C", 0.3355, 0.5, 0.5826], ["C", 0.499, 0.836, 0.5812], ["C", 0.5002, 0.3346, 0.5817], ["C", 0.668, 0.6722, 0.5819], ["C", 0.8349, 0.0041, 0.5822], ["C", 0.6674, 0.1655, 0.5816], ["C", 0.8359, 0.5048, 0.5815], ["C", 0.9969, 0.836, 0.5809], ["C", 0.0024, 0.337, 0.5814], ["Si", 0.1669, 0.6666, 0.5401], ["Si", 0.3328, 0.0002, 0.5399], ["Si", 0.1657, 0.1663, 0.5409], ["Si", 0.3338, 0.4999, 0.5411], ["Si", 0.4997, 0.8334, 0.5404], ["Si", 0.4993, 0.3338, 0.5399], ["Si", 0.6668, 0.6682, 0.541], ["Si", 0.8342, 0.0005, 0.541], ["Si", 0.6668, 0.1656, 0.5398], ["Si", 0.8345, 0.5018, 0.5399], ["Si", 0.9987, 0.8342, 0.5405], ["Si", 0.001, 0.3338, 0.5406], ["C", 0.1667, 0.5, 0.5267], ["C", 0.3333, 0.8333, 0.5267], ["C", 0.1667, 1.0, 0.5267], ["C", 0.3333, 0.3333, 0.5267], ["C", 0.5, 0.6667, 0.5267], ["C", 0.5, 0.1667, 0.5267], ["C", 0.6667, 0.5, 0.5267], ["C", 0.8333, 0.8333, 0.5267], ["C", 0.6667, 1.0, 0.5267], ["C", 0.8333, 0.3333, 0.5267], ["C", 0.0, 0.6667, 0.5267], ["C", 0.0, 0.1667, 0.5267], ["Si", 0.1667, 0.5, 0.4856], ["Si", 0.3333, 0.8333, 0.4856], ["Si", 0.1667, 1.0, 0.4856], ["Si", 0.3333, 0.3333, 0.4856], ["Si", 0.5, 0.6667, 0.4856], ["Si", 0.5, 0.1667, 0.4856], ["Si", 0.6667, 0.5, 0.4856], ["Si", 0.8333, 0.8333, 0.4856], ["Si", 0.6667, 1.0, 0.4856], ["Si", 0.8333, 0.3333, 0.4856], ["Si", 0.0, 0.6667, 0.4856], ["Si", 0.0, 0.1667, 0.4856], ["C", 0.1667, 0.6667, 0.4719], ["C", 0.3333, 0.0, 0.4719], ["C", 0.1667, 0.1667, 0.4719], ["C", 0.3333, 0.5, 0.4719], ["C", 0.5, 0.8333, 0.4719], ["C", 0.5, 0.3333, 0.4719], ["C", 0.6667, 0.6667, 0.4719], ["C", 0.8333, 0.0, 0.4719], ["C", 0.6667, 0.1667, 0.4719], ["C", 0.8333, 0.5, 0.4719], ["C", 0.0, 0.8333, 0.4719], ["C", 0.0, 0.3333, 0.4719], ["Si", 0.1667, 0.6667, 0.4309], ["Si", 0.3333, 0.0, 0.4309], ["Si", 0.1667, 0.1667, 0.4309], ["Si", 0.3333, 0.5, 0.4309], ["Si", 0.5, 0.8333, 0.4309], ["Si", 0.5, 0.3333, 0.4309], ["Si", 0.6667, 0.6667, 0.4309], ["Si", 0.8333, 0.0, 0.4309], ["Si", 0.6667, 0.1667, 0.4309], ["Si", 0.8333, 0.5, 0.4309], ["Si", 0.0, 0.8333, 0.4309], ["Si", 0.0, 0.3333, 0.4309], ["C", 1.0, 0.5, 0.4174], ["C", 0.1667, 0.8333, 0.4174], ["C", 0.0, 0.0, 0.4174], ["C", 0.1667, 0.3333, 0.4174], ["C", 0.3333, 0.6667, 0.4174], ["C", 0.3333, 0.1667, 0.4174], ["C", 0.5, 0.5, 0.4174], ["C", 0.6667, 0.8333, 0.4174], ["C", 0.5, 1.0, 0.4174], ["C", 0.6667, 0.3333, 0.4174], ["C", 0.8333, 0.6667, 0.4174], ["C", 0.8333, 0.1667, 0.4174], ["Si", 1.0, 0.5, 0.3763], ["Si", 0.1667, 0.8333, 0.3763], ["Si", 0.0, 0.0, 0.3763], ["Si", 0.1667, 0.3333, 0.3763], ["Si", 0.3333, 0.6667, 0.3763], ["Si", 0.3333, 0.1667, 0.3763], ["Si", 0.5, 0.5, 0.3763], ["Si", 0.6667, 0.8333, 0.3763], ["Si", 0.5, 1.0, 0.3763], ["Si", 0.6667, 0.3333, 0.3763], ["Si", 0.8333, 0.6667, 0.3763], ["Si", 0.8333, 0.1667, 0.3763], ["C", 0.1667, 0.6667, 0.3626], ["C", 0.3333, 0.0, 0.3626], ["C", 0.1667, 0.1667, 0.3626], ["C", 0.3333, 0.5, 0.3626], ["C", 0.5, 0.8333, 0.3626], ["C", 0.5, 0.3333, 0.3626], ["C", 0.6667, 0.6667, 0.3626], ["C", 0.8333, 0.0, 0.3626], ["C", 0.6667, 0.1667, 0.3626], ["C", 0.8333, 0.5, 0.3626], ["C", 0.0, 0.8333, 0.3626], ["C", 0.0, 0.3333, 0.3626], ["H", 0.1667, 0.6667, 0.3393], ["H", 0.3333, 0.0, 0.3393], ["H", 0.1667, 0.1667, 0.3393], ["H", 0.3333, 0.5, 0.3393], ["H", 0.5, 0.8333, 0.3393], ["H", 0.5, 0.3333, 0.3393], ["H", 0.6667, 0.6667, 0.3393], ["H", 0.8333, 0.0, 0.3393], ["H", 0.6667, 0.1667, 0.3393], ["H", 0.8333, 0.5, 0.3393], ["H", 0.0, 0.8333, 0.3393], ["H", 0.0, 0.3333, 0.3393], ["Si", 0.0047, 0.5058, 0.0019], ["Si", 0.1653, 0.8329, 0.9996], ["Si", 0.0011, 0.998, 0.9995], ["Si", 0.1703, 0.339, 0.9963], ["Si", 0.3375, 0.6712, 0.9993], ["Si", 0.3346, 0.1632, 0.0001], ["Si", 0.5012, 0.5026, 0.0016], ["Si", 0.67, 0.8389, 0.0008], ["Si", 0.4987, 0.9997, 0.9994], ["Si", 0.6707, 0.3367, 0.9987], ["Si", 0.834, 0.669, 0.001], ["Si", 0.8347, 0.1691, 0.9976], ["C", 0.1708, 0.6704, 0.0138], ["C", 0.3324, 0.998, 0.0137], ["C", 0.1688, 0.1698, 0.012], ["C", 0.3336, 0.5021, 0.0131], ["C", 0.5021, 0.836, 0.0137], ["C", 0.5021, 0.3337, 0.0128], ["C", 0.6678, 0.6698, 0.0142], ["C", 0.8369, 0.0047, 0.0132], ["C", 0.6673, 0.168, 0.0125], ["C", 0.8347, 0.5021, 0.014], ["C", 0.0009, 0.8334, 0.0141], ["C", 0.0026, 0.3353, 0.0124], ["Si", 0.1676, 0.6675, 0.0548], ["Si", 0.333, 0.9995, 0.0546], ["Si", 0.1669, 0.1677, 0.0538], ["Si", 0.3326, 0.5, 0.0543], ["Si", 0.5002, 0.8338, 0.0546], ["Si", 0.5005, 0.3329, 0.0544], ["Si", 0.6669, 0.6675, 0.055], ["Si", 0.8341, 0.0015, 0.0543], ["Si", 0.667, 0.1669, 0.0539], ["Si", 0.8333, 0.5, 0.0549], ["Si", 0.0004, 0.8335, 0.0548], ["Si", 0.0006, 0.333, 0.054], ["C", 0.1667, 0.5, 0.0682], ["C", 0.3333, 0.8333, 0.0682], ["C", 0.1667, 1.0, 0.0682], ["C", 0.3333, 0.3333, 0.0682], ["C", 0.5, 0.6667, 0.0682], ["C", 0.5, 0.1667, 0.0682], ["C", 0.6667, 0.5, 0.0682], ["C", 0.8333, 0.8333, 0.0682], ["C", 0.6667, 1.0, 0.0682], ["C", 0.8333, 0.3333, 0.0682], ["C", 0.0, 0.6667, 0.0682], ["C", 0.0, 0.1667, 0.0682], ["Si", 0.1667, 0.5, 0.1093], ["Si", 0.3333, 0.8333, 0.1093], ["Si", 0.1667, 1.0, 0.1093], ["Si", 0.3333, 0.3333, 0.1093], ["Si", 0.5, 0.6667, 0.1093], ["Si", 0.5, 0.1667, 0.1093], ["Si", 0.6667, 0.5, 0.1093], ["Si", 0.8333, 0.8333, 0.1093], ["Si", 0.6667, 1.0, 0.1093], ["Si", 0.8333, 0.3333, 0.1093], ["Si", 0.0, 0.6667, 0.1093], ["Si", 0.0, 0.1667, 0.1093], ["C", 0.1667, 0.6667, 0.123], ["C", 0.3333, 0.0, 0.123], ["C", 0.1667, 0.1667, 0.123], ["C", 0.3333, 0.5, 0.123], ["C", 0.5, 0.8333, 0.123], ["C", 0.5, 0.3333, 0.123], ["C", 0.6667, 0.6667, 0.123], ["C", 0.8333, 0.0, 0.123], ["C", 0.6667, 0.1667, 0.123], ["C", 0.8333, 0.5, 0.123], ["C", 0.0, 0.8333, 0.123], ["C", 0.0, 0.3333, 0.123], ["Si", 0.1667, 0.6667, 0.164], ["Si", 0.3333, 0.0, 0.164], ["Si", 0.1667, 0.1667, 0.164], ["Si", 0.3333, 0.5, 0.164], ["Si", 0.5, 0.8333, 0.164], ["Si", 0.5, 0.3333, 0.164], ["Si", 0.6667, 0.6667, 0.164], ["Si", 0.8333, 0.0, 0.164], ["Si", 0.6667, 0.1667, 0.164], ["Si", 0.8333, 0.5, 0.164], ["Si", 0.0, 0.8333, 0.164], ["Si", 0.0, 0.3333, 0.164], ["C", 1.0, 0.5, 0.1775], ["C", 0.1667, 0.8333, 0.1775], ["C", 0.0, 0.0, 0.1775], ["C", 0.1667, 0.3333, 0.1775], ["C", 0.3333, 0.6667, 0.1775], ["C", 0.3333, 0.1667, 0.1775], ["C", 0.5, 0.5, 0.1775], ["C", 0.6667, 0.8333, 0.1775], ["C", 0.5, 1.0, 0.1775], ["C", 0.6667, 0.3333, 0.1775], ["C", 0.8333, 0.6667, 0.1775], ["C", 0.8333, 0.1667, 0.1775], ["Si", 1.0, 0.5, 0.2186], ["Si", 0.1667, 0.8333, 0.2186], ["Si", 0.0, 0.0, 0.2186], ["Si", 0.1667, 0.3333, 0.2186], ["Si", 0.3333, 0.6667, 0.2186], ["Si", 0.3333, 0.1667, 0.2186], ["Si", 0.5, 0.5, 0.2186], ["Si", 0.6667, 0.8333, 0.2186], ["Si", 0.5, 1.0, 0.2186], ["Si", 0.6667, 0.3333, 0.2186], ["Si", 0.8333, 0.6667, 0.2186], ["Si", 0.8333, 0.1667, 0.2186], ["C", 0.1667, 0.6667, 0.2323], ["C", 0.3333, 0.0, 0.2323], ["C", 0.1667, 0.1667, 0.2323], ["C", 0.3333, 0.5, 0.2323], ["C", 0.5, 0.8333, 0.2323], ["C", 0.5, 0.3333, 0.2323], ["C", 0.6667, 0.6667, 0.2323], ["C", 0.8333, 0.0, 0.2323], ["C", 0.6667, 0.1667, 0.2323], ["C", 0.8333, 0.5, 0.2323], ["C", 0.0, 0.8333, 0.2323], ["C", 0.0, 0.3333, 0.2323], ["H", 0.1667, 0.6667, 0.2556], ["H", 0.3333, 0.0, 0.2556], ["H", 0.1667, 0.1667, 0.2556], ["H", 0.3333, 0.5, 0.2556], ["H", 0.5, 0.8333, 0.2556], ["H", 0.5, 0.3333, 0.2556], ["H", 0.6667, 0.6667, 0.2556], ["H", 0.8333, 0.0, 0.2556], ["H", 0.6667, 0.1667, 0.2556], ["H", 0.8333, 0.5, 0.2556], ["H", 0.0, 0.8333, 0.2556], ["H", 0.0, 0.3333, 0.2556], ["O", 0.409, 0.5784, 0.8027], ["Y", 0.8812, 0.1489, 0.8104], ["Y", 0.468, 0.0267, 0.7826], ["O", 0.6933, 0.35, 0.9628], ["Y", 0.1183, 0.7541, 0.7799], ["O", 0.6646, 0.8556, 0.6313], ["O", 0.7395, 0.9427, 0.6902], ["O", 0.0555, 0.5856, 0.847], ["N", 0.4076, 0.2643, 0.6894], ["Y", 0.2955, 0.2526, 0.8686], ["N", 0.6411, 0.0686, 0.8161], ["O", 0.0026, 0.5118, 0.9655], ["N", 0.5249, 0.5048, 0.6342], ["O", 0.0422, 0.3056, 0.8421], ["Y", 0.9249, 0.3882, 0.8699], ["Y", 0.0057, 0.1363, 0.9356], ["O", 0.165, 0.5707, 0.7823], ["Y", 0.5444, 0.3163, 0.6514], ["O", 0.8406, 0.0443, 0.9009], ["O", 0.831, 0.7062, 0.703], ["O", 0.0055, 0.0083, 0.6327], ["Y", 0.1411, 0.0721, 0.7611], ["O", 0.5627, 0.7717, 0.9097], ["Y", 0.4021, 0.4131, 0.7218], ["Y", 0.5055, 0.4432, 0.7926], ["O", 0.8427, 0.1874, 0.6313], ["O", 0.6735, 0.8446, 0.9652], ["O", 0.7096, 0.3331, 0.8626], ["O", 0.9533, 0.5919, 0.7429], ["Al", 0.3465, 0.6389, 0.7741], ["O", 0.5152, 0.6261, 0.6915], ["Y", 0.65, 0.5043, 0.8658], ["O", 0.3327, 0.284, 0.7636], ["O", 0.3209, 0.0688, 0.8647], ["O", 0.1275, 0.6269, 0.6902], ["Y", 0.9785, 0.679, 0.9323], ["Al", 0.8718, 0.805, 0.8145], ["O", 0.468, 0.9242, 0.6908], ["O", 0.604, 0.6946, 0.8581], ["O", 0.6123, 0.4801, 0.746], ["O", 0.9392, 0.441, 0.9159], ["Y", 0.7373, 0.3692, 0.7226], ["Y", 0.645, 0.9878, 0.9321], ["N", 0.2328, 0.9186, 0.7457], ["Y", 0.6613, 0.0377, 0.6596], ["O", 0.8056, 0.6834, 0.903], ["Y", 0.3981, 0.066, 0.7121], ["Y", 0.1832, 0.8281, 0.8563], ["O", 0.2142, 0.9485, 0.681], ["O", 0.7234, 0.8639, 0.7472], ["O", 0.3484, 0.5846, 0.7389], ["Y", 0.6556, 0.672, 0.9384], ["Y", 0.2821, 0.8089, 0.6578], ["O", 0.3341, 0.6692, 0.6302], ["Y", 0.8797, 0.0794, 0.727], ["Al", 0.8492, 0.3503, 0.9495], ["N", 0.1792, 0.3505, 0.9579], ["Y", 0.5368, 0.0971, 0.8591], ["N", 0.3933, 0.7803, 0.8507], ["Y", 0.1083, 0.4955, 0.7287], ["Y", 0.0574, 0.781, 0.7087], ["O", 0.2682, 0.9145, 0.8099], ["Y", 0.3238, 0.9819, 0.9317], ["Y", 0.5365, 0.8011, 0.7197], ["O", 0.2857, 0.5276, 0.8861], ["O", 0.005, 0.5077, 0.6301], ["Y", 0.2226, 0.5417, 0.8348], ["O", 0.7164, 0.6474, 0.8015], ["O", 0.9977, 0.984, 0.9644], ["O", 0.485, 0.0, 0.6301], ["O", 0.3372, 0.6754, 0.9639], ["O", 0.8281, 0.6699, 0.9654], ["Y", 0.1697, 0.1189, 0.6672], ["O", 0.0599, 0.0484, 0.7162], ["O", 0.4628, 0.8255, 0.7733], ["Y", 0.9789, 0.3674, 0.6635], ["O", 0.5842, 0.1693, 0.7438], ["O", 0.1571, 0.8262, 0.9639], ["O", 0.1595, 0.8373, 0.6273], ["O", 0.9539, 0.7998, 0.8471], ["Y", 0.3478, 0.5081, 0.6575], ["Y", 0.5732, 0.8213, 0.8188], ["N", 0.835, 0.1791, 0.9596], ["O", 0.3419, 0.1513, 0.9643], ["O", 0.4872, 0.9905, 0.9639], ["O", 0.5054, 0.5047, 0.9658], ["O", 0.1803, 0.3794, 0.6925], ["O", 0.9823, 0.1503, 0.7702], ["O", 0.3344, 0.1711, 0.6301], ["O", 0.4695, 0.3646, 0.8361], ["O", 0.8332, 0.6729, 0.6314], ["O", 0.1939, 0.1627, 0.9098], ["Al", 0.4547, 0.6965, 0.8787], ["O", 0.7158, 0.2845, 0.6756], ["Y", 0.7267, 0.7344, 0.6636], ["Y", 0.7854, 0.7014, 0.7507], ["Y", 0.3635, 0.3247, 0.9382], ["O", 0.9751, 0.8521, 0.7823], ["O", 0.4832, 0.4066, 0.8974], ["O", 0.158, 0.333, 0.6324], ["O", 0.1694, 0.7889, 0.9054], ["Y", 0.8182, 0.8646, 0.8755], ["Y", 0.1969, 0.5386, 0.9325], ["O", 0.9072, 0.3041, 0.7166], ["O", 0.8205, 0.9332, 0.8264], ["O", 0.5194, 0.0466, 0.9048]]}, "structure_after_r2scan": {"lattice_angstrom": [[9.228, 5.328, 0.0], [-9.228, 5.328, 0.0], [0.0, 0.0, 46.066]], "sites_fractional": [["Si", 0.0027, 0.5016, 0.5955], ["Si", 0.1623, 0.8333, 0.5936], ["Si", 0.9981, 0.9983, 0.5974], ["Si", 0.1629, 0.3307, 0.596], ["Si", 0.3336, 0.6643, 0.5947], ["Si", 0.3261, 0.1609, 0.5947], ["Si", 0.5078, 0.5009, 0.598], ["Si", 0.6651, 0.8348, 0.5962], ["Si", 0.4915, 0.9969, 0.5951], ["Si", 0.6687, 0.3338, 0.5862], ["Si", 0.8343, 0.6707, 0.5967], ["Si", 0.8365, 0.1679, 0.5956], ["C", 0.1673, 0.6663, 0.5811], ["C", 0.331, 0.9999, 0.5803], ["C", 0.1634, 0.1656, 0.5818], ["C", 0.3351, 0.4968, 0.5828], ["C", 0.4986, 0.8337, 0.5817], ["C", 0.4985, 0.3307, 0.5818], ["C", 0.6668, 0.6683, 0.5823], ["C", 0.8327, 0.0003, 0.5823], ["C", 0.6655, 0.1637, 0.5819], ["C", 0.8353, 0.5027, 0.5817], ["C", 0.9968, 0.8337, 0.581], ["C", 0.9994, 0.3338, 0.5814], ["Si", 0.167, 0.6662, 0.5404], ["Si", 0.3324, 0.9995, 0.54], ["Si", 0.1652, 0.1657, 0.5408], ["Si", 0.334, 0.4995, 0.5412], ["Si", 0.4993, 0.833, 0.5406], ["Si", 0.499, 0.3331, 0.5396], ["Si", 0.6666, 0.6677, 0.5412], ["Si", 0.834, 0.9998, 0.5411], ["Si", 0.6663, 0.1651, 0.5395], ["Si", 0.8346, 0.5017, 0.5397], ["Si", 0.9987, 0.8339, 0.5406], ["Si", 0.0006, 0.3333, 0.5405], ["C", 0.1667, 0.5, 0.5267], ["C", 0.3333, 0.8333, 0.5267], ["C", 0.1667, 1.0, 0.5267], ["C", 0.3333, 0.3333, 0.5267], ["C", 0.5, 0.6667, 0.5267], ["C", 0.5, 0.1667, 0.5267], ["C", 0.6667, 0.5, 0.5267], ["C", 0.8333, 0.8333, 0.5267], ["C", 0.6667, 1.0, 0.5267], ["C", 0.8333, 0.3333, 0.5267], ["C", 0.0, 0.6667, 0.5267], ["C", 0.0, 0.1667, 0.5267], ["Si", 0.1667, 0.5, 0.4856], ["Si", 0.3333, 0.8333, 0.4856], ["Si", 0.1667, 1.0, 0.4856], ["Si", 0.3333, 0.3333, 0.4856], ["Si", 0.5, 0.6667, 0.4856], ["Si", 0.5, 0.1667, 0.4856], ["Si", 0.6667, 0.5, 0.4856], ["Si", 0.8333, 0.8333, 0.4856], ["Si", 0.6667, 1.0, 0.4856], ["Si", 0.8333, 0.3333, 0.4856], ["Si", 0.0, 0.6667, 0.4856], ["Si", 0.0, 0.1667, 0.4856], ["C", 0.1667, 0.6667, 0.4719], ["C", 0.3333, 0.0, 0.4719], ["C", 0.1667, 0.1667, 0.4719], ["C", 0.3333, 0.5, 0.4719], ["C", 0.5, 0.8333, 0.4719], ["C", 0.5, 0.3333, 0.4719], ["C", 0.6667, 0.6667, 0.4719], ["C", 0.8333, 0.0, 0.4719], ["C", 0.6667, 0.1667, 0.4719], ["C", 0.8333, 0.5, 0.4719], ["C", 0.0, 0.8333, 0.4719], ["C", 0.0, 0.3333, 0.4719], ["Si", 0.1667, 0.6667, 0.4309], ["Si", 0.3333, 0.0, 0.4309], ["Si", 0.1667, 0.1667, 0.4309], ["Si", 0.3333, 0.5, 0.4309], ["Si", 0.5, 0.8333, 0.4309], ["Si", 0.5, 0.3333, 0.4309], ["Si", 0.6667, 0.6667, 0.4309], ["Si", 0.8333, 0.0, 0.4309], ["Si", 0.6667, 0.1667, 0.4309], ["Si", 0.8333, 0.5, 0.4309], ["Si", 0.0, 0.8333, 0.4309], ["Si", 0.0, 0.3333, 0.4309], ["C", 1.0, 0.5, 0.4174], ["C", 0.1667, 0.8333, 0.4174], ["C", 0.0, 0.0, 0.4174], ["C", 0.1667, 0.3333, 0.4174], ["C", 0.3333, 0.6667, 0.4174], ["C", 0.3333, 0.1667, 0.4174], ["C", 0.5, 0.5, 0.4174], ["C", 0.6667, 0.8333, 0.4174], ["C", 0.5, 1.0, 0.4174], ["C", 0.6667, 0.3333, 0.4174], ["C", 0.8333, 0.6667, 0.4174], ["C", 0.8333, 0.1667, 0.4174], ["Si", 1.0, 0.5, 0.3763], ["Si", 0.1667, 0.8333, 0.3763], ["Si", 0.0, 0.0, 0.3763], ["Si", 0.1667, 0.3333, 0.3763], ["Si", 0.3333, 0.6667, 0.3763], ["Si", 0.3333, 0.1667, 0.3763], ["Si", 0.5, 0.5, 0.3763], ["Si", 0.6667, 0.8333, 0.3763], ["Si", 0.5, 1.0, 0.3763], ["Si", 0.6667, 0.3333, 0.3763], ["Si", 0.8333, 0.6667, 0.3763], ["Si", 0.8333, 0.1667, 0.3763], ["C", 0.1667, 0.6667, 0.3626], ["C", 0.3333, 0.0, 0.3626], ["C", 0.1667, 0.1667, 0.3626], ["C", 0.3333, 0.5, 0.3626], ["C", 0.5, 0.8333, 0.3626], ["C", 0.5, 0.3333, 0.3626], ["C", 0.6667, 0.6667, 0.3626], ["C", 0.8333, 0.0, 0.3626], ["C", 0.6667, 0.1667, 0.3626], ["C", 0.8333, 0.5, 0.3626], ["C", 0.0, 0.8333, 0.3626], ["C", 0.0, 0.3333, 0.3626], ["H", 0.1667, 0.6667, 0.3393], ["H", 0.3333, 0.0, 0.3393], ["H", 0.1667, 0.1667, 0.3393], ["H", 0.3333, 0.5, 0.3393], ["H", 0.5, 0.8333, 0.3393], ["H", 0.5, 0.3333, 0.3393], ["H", 0.6667, 0.6667, 0.3393], ["H", 0.8333, 0.0, 0.3393], ["H", 0.6667, 0.1667, 0.3393], ["H", 0.8333, 0.5, 0.3393], ["H", 0.0, 0.8333, 0.3393], ["H", 0.0, 0.3333, 0.3393], ["Si", 0.0025, 0.5038, 0.0024], ["Si", 0.1639, 0.8324, 0.9994], ["Si", 0.9982, 0.9955, 0.9998], ["Si", 0.1671, 0.3357, 0.9964], ["Si", 0.3367, 0.6695, 0.9996], ["Si", 0.3331, 0.1645, 0.9987], ["Si", 0.498, 0.4985, 0.001], ["Si", 0.6672, 0.8382, 0.0011], ["Si", 0.4964, 0.9991, 0.9989], ["Si", 0.6696, 0.3351, 0.999], ["Si", 0.8333, 0.6673, 0.0019], ["Si", 0.8313, 0.1651, 0.9981], ["C", 0.1695, 0.6693, 0.0137], ["C", 0.3311, 0.9989, 0.0129], ["C", 0.1667, 0.1674, 0.0118], ["C", 0.3322, 0.4999, 0.013], ["C", 0.5002, 0.8359, 0.0137], ["C", 0.5007, 0.3322, 0.0126], ["C", 0.6651, 0.6677, 0.0136], ["C", 0.8348, 0.002, 0.0136], ["C", 0.665, 0.1659, 0.0126], ["C", 0.8333, 0.5006, 0.0145], ["C", 0.9999, 0.8325, 0.0144], ["C", 0.9999, 0.3332, 0.0126], ["Si", 0.1675, 0.6674, 0.0547], ["Si", 0.3327, 0.9997, 0.0542], ["Si", 0.1667, 0.1672, 0.0536], ["Si", 0.3323, 0.4994, 0.0542], ["Si", 0.4999, 0.834, 0.0546], ["Si", 0.5, 0.3325, 0.0542], ["Si", 0.6661, 0.6669, 0.0548], ["Si", 0.8337, 0.001, 0.0545], ["Si", 0.6663, 0.1663, 0.0539], ["Si", 0.833, 0.4996, 0.055], ["Si", 0.0004, 0.8334, 0.0549], ["Si", 0.0001, 0.3325, 0.054], ["C", 0.1667, 0.5, 0.0682], ["C", 0.3333, 0.8333, 0.0682], ["C", 0.1667, 1.0, 0.0682], ["C", 0.3333, 0.3333, 0.0682], ["C", 0.5, 0.6667, 0.0682], ["C", 0.5, 0.1667, 0.0682], ["C", 0.6667, 0.5, 0.0682], ["C", 0.8333, 0.8333, 0.0682], ["C", 0.6667, 1.0, 0.0682], ["C", 0.8333, 0.3333, 0.0682], ["C", 0.0, 0.6667, 0.0682], ["C", 0.0, 0.1667, 0.0682], ["Si", 0.1667, 0.5, 0.1093], ["Si", 0.3333, 0.8333, 0.1093], ["Si", 0.1667, 1.0, 0.1093], ["Si", 0.3333, 0.3333, 0.1093], ["Si", 0.5, 0.6667, 0.1093], ["Si", 0.5, 0.1667, 0.1093], ["Si", 0.6667, 0.5, 0.1093], ["Si", 0.8333, 0.8333, 0.1093], ["Si", 0.6667, 1.0, 0.1093], ["Si", 0.8333, 0.3333, 0.1093], ["Si", 0.0, 0.6667, 0.1093], ["Si", 0.0, 0.1667, 0.1093], ["C", 0.1667, 0.6667, 0.123], ["C", 0.3333, 0.0, 0.123], ["C", 0.1667, 0.1667, 0.123], ["C", 0.3333, 0.5, 0.123], ["C", 0.5, 0.8333, 0.123], ["C", 0.5, 0.3333, 0.123], ["C", 0.6667, 0.6667, 0.123], ["C", 0.8333, 0.0, 0.123], ["C", 0.6667, 0.1667, 0.123], ["C", 0.8333, 0.5, 0.123], ["C", 0.0, 0.8333, 0.123], ["C", 0.0, 0.3333, 0.123], ["Si", 0.1667, 0.6667, 0.164], ["Si", 0.3333, 0.0, 0.164], ["Si", 0.1667, 0.1667, 0.164], ["Si", 0.3333, 0.5, 0.164], ["Si", 0.5, 0.8333, 0.164], ["Si", 0.5, 0.3333, 0.164], ["Si", 0.6667, 0.6667, 0.164], ["Si", 0.8333, 0.0, 0.164], ["Si", 0.6667, 0.1667, 0.164], ["Si", 0.8333, 0.5, 0.164], ["Si", 0.0, 0.8333, 0.164], ["Si", 0.0, 0.3333, 0.164], ["C", 1.0, 0.5, 0.1775], ["C", 0.1667, 0.8333, 0.1775], ["C", 0.0, 0.0, 0.1775], ["C", 0.1667, 0.3333, 0.1775], ["C", 0.3333, 0.6667, 0.1775], ["C", 0.3333, 0.1667, 0.1775], ["C", 0.5, 0.5, 0.1775], ["C", 0.6667, 0.8333, 0.1775], ["C", 0.5, 1.0, 0.1775], ["C", 0.6667, 0.3333, 0.1775], ["C", 0.8333, 0.6667, 0.1775], ["C", 0.8333, 0.1667, 0.1775], ["Si", 1.0, 0.5, 0.2186], ["Si", 0.1667, 0.8333, 0.2186], ["Si", 0.0, 0.0, 0.2186], ["Si", 0.1667, 0.3333, 0.2186], ["Si", 0.3333, 0.6667, 0.2186], ["Si", 0.3333, 0.1667, 0.2186], ["Si", 0.5, 0.5, 0.2186], ["Si", 0.6667, 0.8333, 0.2186], ["Si", 0.5, 1.0, 0.2186], ["Si", 0.6667, 0.3333, 0.2186], ["Si", 0.8333, 0.6667, 0.2186], ["Si", 0.8333, 0.1667, 0.2186], ["C", 0.1667, 0.6667, 0.2323], ["C", 0.3333, 0.0, 0.2323], ["C", 0.1667, 0.1667, 0.2323], ["C", 0.3333, 0.5, 0.2323], ["C", 0.5, 0.8333, 0.2323], ["C", 0.5, 0.3333, 0.2323], ["C", 0.6667, 0.6667, 0.2323], ["C", 0.8333, 0.0, 0.2323], ["C", 0.6667, 0.1667, 0.2323], ["C", 0.8333, 0.5, 0.2323], ["C", 0.0, 0.8333, 0.2323], ["C", 0.0, 0.3333, 0.2323], ["H", 0.1667, 0.6667, 0.2556], ["H", 0.3333, 0.0, 0.2556], ["H", 0.1667, 0.1667, 0.2556], ["H", 0.3333, 0.5, 0.2556], ["H", 0.5, 0.8333, 0.2556], ["H", 0.5, 0.3333, 0.2556], ["H", 0.6667, 0.6667, 0.2556], ["H", 0.8333, 0.0, 0.2556], ["H", 0.6667, 0.1667, 0.2556], ["H", 0.8333, 0.5, 0.2556], ["H", 0.0, 0.8333, 0.2556], ["H", 0.0, 0.3333, 0.2556], ["O", 0.3971, 0.5284, 0.8023], ["Y", 0.864, 0.102, 0.8124], ["Y", 0.4542, 0.9832, 0.7841], ["O", 0.6954, 0.3479, 0.9633], ["Y", 0.1045, 0.7163, 0.7809], ["O", 0.6613, 0.8427, 0.6318], ["O", 0.726, 0.9137, 0.6912], ["O", 0.042, 0.521, 0.8534], ["N", 0.4039, 0.2322, 0.6903], ["Y", 0.2794, 0.2057, 0.8672], ["N", 0.6219, 0.0251, 0.819], ["O", 0.9983, 0.5072, 0.966], ["N", 0.5243, 0.4889, 0.6348], ["O", 0.0477, 0.2521, 0.8429], ["Y", 0.9133, 0.3131, 0.8755], ["Y", 0.0038, 0.1333, 0.9361], ["O", 0.1544, 0.5327, 0.7841], ["Y", 0.5363, 0.2897, 0.6521], ["O", 0.8453, 0.0584, 0.8974], ["O", 0.8212, 0.6796, 0.7038], ["O", 0.0015, 0.0036, 0.6327], ["Y", 0.1257, 0.0354, 0.7622], ["O", 0.5908, 0.7762, 0.9063], ["Y", 0.3905, 0.3794, 0.7218], ["Y", 0.4981, 0.3957, 0.793], ["O", 0.8332, 0.1755, 0.6312], ["O", 0.6684, 0.8456, 0.9653], ["O", 0.7222, 0.3071, 0.8641], ["O", 0.9436, 0.5558, 0.7432], ["Al", 0.3355, 0.5964, 0.7747], ["O", 0.5063, 0.5963, 0.6924], ["Y", 0.6599, 0.4743, 0.8663], ["O", 0.3213, 0.2429, 0.7634], ["O", 0.2883, 0.0141, 0.867], ["O", 0.1165, 0.5956, 0.6897], ["Y", 0.974, 0.6649, 0.9334], ["Al", 0.8542, 0.7573, 0.8164], ["O", 0.4539, 0.8926, 0.6906], ["O", 0.594, 0.6473, 0.8592], ["O", 0.6019, 0.4412, 0.7465], ["O", 0.9342, 0.4196, 0.9167], ["Y", 0.7251, 0.3293, 0.7233], ["Y", 0.6404, 0.9848, 0.9314], ["N", 0.2193, 0.8819, 0.7472], ["Y", 0.655, 0.0167, 0.6601], ["O", 0.8009, 0.6693, 0.9054], ["Y", 0.3849, 0.0314, 0.7137], ["Y", 0.1753, 0.7706, 0.8593], ["O", 0.2005, 0.9181, 0.683], ["O", 0.7084, 0.8258, 0.7479], ["O", 0.3357, 0.5492, 0.7392], ["Y", 0.6602, 0.673, 0.9414], ["Y", 0.2678, 0.7849, 0.6574], ["O", 0.3364, 0.6598, 0.6306], ["Y", 0.8657, 0.0443, 0.7281], ["Al", 0.8474, 0.3418, 0.9505], ["N", 0.1707, 0.3429, 0.9584], ["Y", 0.5243, 0.0997, 0.8576], ["N", 0.363, 0.7019, 0.8525], ["Y", 0.0994, 0.4622, 0.7277], ["Y", 0.0438, 0.7438, 0.7095], ["O", 0.258, 0.8613, 0.8121], ["Y", 0.3177, 0.9807, 0.9307], ["Y", 0.5245, 0.7698, 0.7199], ["O", 0.3167, 0.4973, 0.8997], ["O", 0.0042, 0.5035, 0.6306], ["Y", 0.1958, 0.4868, 0.8317], ["O", 0.7045, 0.5995, 0.802], ["O", 0.9881, 0.978, 0.9646], ["O", 0.4857, 0.0016, 0.6308], ["O", 0.3416, 0.6747, 0.9643], ["O", 0.8299, 0.6667, 0.9662], ["Y", 0.1631, 0.0888, 0.667], ["O", 0.0505, 0.0221, 0.7179], ["O", 0.4494, 0.7828, 0.7753], ["Y", 0.9771, 0.3515, 0.6621], ["O", 0.575, 0.1259, 0.7445], ["O", 0.154, 0.826, 0.9636], ["O", 0.1616, 0.8413, 0.6279], ["O", 0.928, 0.7414, 0.849], ["Y", 0.3432, 0.4902, 0.657], ["Y", 0.5499, 0.7738, 0.8212], ["N", 0.8294, 0.1686, 0.9601], ["O", 0.3396, 0.1603, 0.9627], ["O", 0.4849, 0.9923, 0.9631], ["O", 0.5, 0.4949, 0.965], ["O", 0.1774, 0.3548, 0.6922], ["O", 0.964, 0.1079, 0.7723], ["O", 0.3272, 0.1633, 0.6302], ["O", 0.4765, 0.2891, 0.8346], ["O", 0.8349, 0.6691, 0.6315], ["O", 0.1848, 0.1417, 0.9095], ["Al", 0.4531, 0.6542, 0.8812], ["O", 0.7088, 0.2612, 0.6763], ["Y", 0.7171, 0.7117, 0.6639], ["Y", 0.7714, 0.6646, 0.7515], ["Y", 0.3557, 0.3316, 0.9338], ["O", 0.961, 0.813, 0.7843], ["O", 0.4766, 0.3464, 0.8929], ["O", 0.1509, 0.3291, 0.6318], ["O", 0.1741, 0.7543, 0.9084], ["Y", 0.8009, 0.8404, 0.8773], ["Y", 0.1947, 0.5409, 0.9337], ["O", 0.899, 0.2695, 0.7172], ["O", 0.8023, 0.8866, 0.8277], ["O", 0.5105, 0.0326, 0.9027]]}, "definitions": "The barrier for holes is the channel's valence edge less the insulator's, and that for electrons is the insulator's conduction edge less the channel's. By our own rule, the glass's valence edge passes over one filled level for every 20 anions, which in oxides usually puts it 0.2 to 0.7 eV under the highest, and with nitrogen can put it further. Its conduction edge passes over up to as many empty levels that are spread over fewer than ten atoms.", "run_times": ["r²SCAN and HSE06 on the channel's crystal (8 atoms): 8 s on 16 vCPUs (Intel Xeon).", "melt, quench and vibrations of the glass with PET-MAD, 6 runs (102 atoms): 2,428 to 3,088 s each on 4 vCPUs (AMD EPYC).", "r²SCAN relaxation of the glass in the DFT code, 6 runs (102 atoms): 143 to 915 s each on 16 vCPUs (AMD EPYC, Intel Xeon).", "levels of the glass in the DFT code, once with HSE06 and twice with dielectric-dependent PBE0, 6 runs (102 atoms): 200 to 409 s each on 16 vCPUs (AMD EPYC, Intel Xeon).", "melt and quench of the insulator on the channel with PET-MAD, 10 runs (274 atoms): 835 to 1,970 s each on 16 vCPUs (AMD EPYC, Intel Xeon).", "r²SCAN relaxation of the stack in the DFT code, 10 runs (370 atoms): 200 to 392 s each on 16 vCPUs (AMD EPYC, Intel Xeon)."]}